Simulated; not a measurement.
{"formula": "W2PdPt8", "space_group": "C2/m", "property": "optical response and colour of a metal", "method": {"name": "r²SCAN", "program": "dft", "known_error": "In our tests on 21 metals, its reflectance near 633 nm missed the measured one by 4 percentage points in the median, but by 19 to 28 in copper, TiN and AuAl₂, and in an earlier test by 38 in VN."}, "notes": ["The spectrum is that of independent particles, without local fields or spin–orbit coupling. The free electrons' damping isn't calculated, but taken as 0.1 eV. The transitions between bands are smeared by 0.1 eV, and their lifetimes, which would smooth peaks and dips, are left out.", "A reflectance is a flat surface's at normal incidence, and the colour is that of its mirror reflection in daylight. They and ε are means over polarisations. The film is free-standing and has that mean ε, and the sunlight is AM1.5G. The sphere is far smaller than the wavelength, and a value for a range is a mean over photon energy.", "The lowest plasmon is taken as the first energy at which ε₁ rises through zero with an ε₂ under 2, or under 5 if that zero is sharp."], "values": {"unscreened_plasma_energy_of_free_electrons_eV": 3.64, "least_unscreened_plasma_energy_over_polarisations_eV": 2.82, "polarisation_of_plasmon_and_onset": "in the direction in which the crystal conducts best", "lowest_plasmon_eV": null, "interband_onset_eV": null, "reflectance_percent": {"450 nm": 64, "550 nm": 66, "633 nm": 68, "650 nm": 68}, "permittivity_at_633_nm": {"ε1": -11, "ε2": 32}, "interband_ε2": {"0.5 eV": 151, "0.75 eV": 94, "1 eV": 68, "1.25 eV": 57, "1.5 eV": 45, "2 eV": 31, "3 eV": 20, "5 eV": 7.2}, "plasmonic_quality_−ε1/ε2_at_633_nm": 0.35, "colour_CIELAB": {"L*": 85, "a*": 1, "b*": 2, "C*": 2}, "sunlight_absorbed_by_an_opaque_piece_percent": 30, "daylight_through_a_10_nm_film_percent": 14, "width_of_hyperbolic_range_eV": 0.0, "absorption_of_a_small_sphere_in_water_um2_per_um3": {"400 to 700 nm": 10, "700 to 1350 nm": 2.7}, "mean_interband_ε2_from_800_to_2500_nm": 76}, "structure": {"cell": {"a": 14.21, "b": 3.917, "c": 6.246, "beta": 104.88}, "sites": [["W", "4i", 0.2735, 0, 0.3586], ["Pd", "2a", 0, 0, 0], ["Pt", "4i", 0.0969, 0, 0.4588], ["Pt", "4i", 0.1833, 0, 0.9152], ["Pt", "4i", 0.358, 0, 0.8024], ["Pt", "4i", 0.4508, 0, 0.2729]], "relaxed_in": "r²SCAN", "starting_structure": "a calculated one from the Alexandria database"}, "ground_state": {"method": "r²SCAN", "program": "dft", "energy_above_hull_meV_per_atom": 40, "magnetic_order": "none"}, "notes_on_the_results": {"notes": ["The free electrons' plasma energy is 3.64 eV (4.1 along b, 3.9 at 14° from c and 2.8 at 29° from a). The plasmon is given for light polarised in the direction in which the crystal conducts best. That polarisation's ε₁ first rises through zero at 8.25 eV, but with an ε₂ of 4.1 that is too damped to count as a plasmon. With such a loss a zero counts only if its width is under a fifth of its energy, and this one's width is 7.39 eV. That polarisation has no plasmon up to 24 eV.", "For light polarised in the direction in which the crystal conducts best, the ε₂ of the transitions between bands is already over 1 at 0.3 eV, the lowest energy that is looked at, so no onset is given.", "At 633 nm, depending on the polarisation, the reflectance runs from 65 to 69%, a contrast of 4 points.", "The absorption of a small sphere of it in water has no strong, clear peak between 0.5 and 5 eV, but rises to 72 μm² per μm³ by 5 eV. The sphere's plasmon needs ε₁ near −3.5 and a small ε₂.", "From 0.52 eV to 1.18 eV, ε₁ is negative for one polarisation and positive for another. But to count as hyperbolic it has to be larger in size than ε₂ in both, and no such range is 0.05 eV wide. Within that stretch it comes nearest at 0.74 eV, where ε is −64 + 97i along b and 7.3 + 87i nearly perpendicular to the bc plane."]}, "run_times": {"this_property": ["r²SCAN single point with independent-particle optics (11 atoms, 392 k-points, 196-point k-mesh for the optics, 204 bands, k·p interpolation between the k-points): 99 s on 16 vCPUs (Intel Xeon)."]}}